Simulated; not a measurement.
{"formula": "SrCoSi2", "space_group": "R-3m", "property": "magnetocrystalline anisotropy and orbital moments", "method": {"name": "r²SCAN with spin–orbit coupling, in the projected form, by second variation, summed by tetrahedra", "program": "dft", "known_error": "On 20 ferromagnetic metals in our tests, given their measured structures and orders, it had the measured easy direction for 16 and the anisotropy constant within a factor of two for 10, but another order can reverse its sign. r²SCAN has no unique form for spins that can tilt. On 60 random magnets with small cells, in the DFT code but with smearing, older PAW data and coarser k-meshes, the spin–orbit part in its multicollinear form, which we trust less, differed from the projected form's by a median of 21%, and had the other sign for 6. In the projected form, second variation came within 10% of self-consistent runs for 56 of the 58 of those that had both."}, "notes": ["The anisotropy is for 0 K, and includes the dipolar energy. We haven't tested the orbital moments against measurements.", "The remaining notes are on the crystal's structure and ground state.", "r²SCAN puts the magnetic metals Cr, Fe and Co too low in energy beside many of their compounds, so one that has been made can seem unstable, most of all where that element is among its competing phases.", "r²SCAN can give a metal moments that are too large, or that the real one lacks, and can choose the wrong order."], "caution": "The crystal's structure or ground state is in some doubt; see the notes after the results.", "values": {"anisotropy_constant_MJ_per_m3": -0.35, "anisotropy_energy_meV_per_magnetic_atom": -0.16, "easy_plane_at_right_angles_to": "c", "direction_is_clear_of_the_k_point_error": true, "spin_magnetisation_T": 0.14, "orbital_moments_μB": {"spins along c": {"Co": 0.017, "Si": 0.001}, "spins along a": {"Co": 0.056, "Si": 0.003}}}, "structure": {"cell": {"a": 3.914, "c": 16.909}, "sites": [["Sr", "3a", 0, 0, 0], ["Co", "3b", 0, 0, 0.5], ["Si", "6c", 0, 0, 0.2005]], "relaxed_in": "r²SCAN", "starting_structure": "a calculated one from the Alexandria database"}, "ground_state": {"method": "r²SCAN", "program": "dft", "energy_above_hull_meV_per_atom": 58, "magnetic_order": "ferromagnetic", "kind_of_order_is_decided_in_this_method": false}, "notes_on_the_results": {"notes": ["Spin–orbit coupling is added to the collinear state by second variation. In r²SCAN the spin moments within atomic spheres are Sr 0.03, Co 0.77 μB.", "The spins lie in the plane at right angles to c. Along c they cost 0.165 meV per magnetic atom more, so K = −0.353 MJ/m³, to within about 0.006 from the k-points and how they are summed.", "In meV per magnetic atom, the energy along a less that along c is made of −0.165 from spin–orbit coupling in second variation with smearing, +0.000 from removing the smearing and +0.000 from the dipolar fields between the atoms (without a sample's shape). Half the change in each element's spin–orbit energy is Sr +0.022, Co −0.177, Si −0.008. That splits what two elements cause together equally between them, and would add up to the first part if second order were exact.", "Orbital moments are means over a site's atoms, projected on orthogonalised (Löwdin) atomic orbitals, in second variation, and positive where parallel to the atom's spin.", "The anisotropy field 2|K|/M would be 6.5 T, but no field, magnetic hardness or energy product is given as a value where μ₀M is under 0.2 T.", "The dipolar part is summed over the spin density of the run without spin–orbit coupling. It leaves out each atom's field on itself, taking an atom to be all the points that lie nearest to it. With touching spheres as the atoms, it would be −0.001 meV per magnetic atom, in place of +0.000.", "In its projected form, r²SCAN sees the spin density only along the direction that is being tested, so a tilt of the spins away from that direction has no exchange field.", "The finest k-mesh has 4,000 points. The directions' energies are summed on it by tetrahedra, which have no smearing but converge more slowly with the k-mesh. The density, the spin and orbital moments and the elements' shares have a Gaussian smearing of 0.1 eV. The PAW data and the cutoff, of 561 eV, are the defaults of the DFT code.", "The remaining notes are on the crystal's structure and ground state.", "The magnetic order is undecided, since the lowest states are too close to rank with confidence."]}, "run_times": {"this_property": ["r²SCAN single point (4 atoms, 500 k-points, spin-polarised): 9 s on 4 vCPUs (Intel Xeon).", "NumPy and SciPy, dipolar sum over the spin density: 2 s on 4 vCPUs (Intel Xeon).", "r²SCAN single point with force-theorem magnetic anisotropy, continued from the converged state (4 atoms, 500 k-points, 4,000-point k-mesh for the non-self-consistent bands, spin-polarised): 53 s on 4 vCPUs (Intel Xeon).", "Together these used 4.3 vCPU-minutes."]}}